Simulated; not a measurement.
{"formula": "CaFeIr", "space_group": "Imma", "property": "relaxed structure and formation energy", "method": {"name": "r²SCAN", "program": "dft", "known_error": "On magnetic metals in our tests, it missed measured formation enthalpies by 0.08 eV per atom and volumes by 2% on average. Its competing phases and elements may have used any of our builds. Put on one zero, their energies agreed within 0.13 meV per atom in nine of ten, but about one magnetic run in fifty ended in another state."}, "notes": ["A learned potential took the relaxation's first steps, and DFT finished it. No distortion of lower symmetry was looked for, except any that an order of spins or orbitals brings, so the crystal may be unstable against one.", "The values with spin–orbit coupling rest on a further run, with no atom moved and the spins started along c. All the others leave it out.", "The hull is built from a list of measured and predicted phases of these elements, in the same method. Most of those were relaxed by a learned potential and then loosely by DFT, which in a few left the potential's cell as it was.", "In our tests the cohesive energies of 22 transition metals missed by 0.4 eV per atom on average, and a compound carries its elements' errors in proportion.", "The states at the Fermi level are averaged over about 0.1 eV.", "The formation energy is relative to fcc Ca, ferromagnetic bcc Fe and fcc Ir.", "Our list of phases has no other structure of this formula, so none was compared.", "r²SCAN puts the magnetic metals Cr, Fe and Co too low in energy beside many of their compounds, so one that has been made can seem unstable, most of all where that element is among its competing phases. In our tests, the formation energies of CoSb, Co₂P, Zr₂Co, HfCo₂, FeGe, FeSi and Cr₃Si lay about 0.1 to 0.2 eV per atom above measured ones, but those of Pt's alloys with Cr or Fe (CrPt₃, FePt, FePt₃ and Fe₃Pt) lay about as far below.", "r²SCAN can give a metal moments that are too large, or that the real one lacks, and can choose the wrong order."], "caution": "Some of these results are doubtful; see the notes after them.", "values": {"formation_energy_eV_per_atom": -0.257, "energy_above_hull_meV_per_atom": 51, "cohesive_energy_eV_per_atom": 4.88, "band_gap_eV": 0.0, "states_at_fermi_level_per_eV_per_atom": 0.67, "unenhanced_sommerfeld_coefficient_mJ_per_K2_per_mol_of_atoms": 1.59, "density_g_per_cm3": 9.19, "volume_Å3_per_atom": 17.36, "magnetic_order": "antiferromagnetic", "kind_of_order_is_decided_in_this_method": true, "net_moment_μB_per_formula_unit": 0.0, "formation_energy_with_spin_orbit_eV_per_atom": -0.254, "band_gap_with_spin_orbit_eV": 0.0, "states_at_fermi_level_with_spin_orbit_per_eV_per_atom": 0.71, "dimensions_of_bonding": 3, "is_polar": false, "nearest_neighbours_Å": {"Fe–Fe": 2.59, "Fe–Ir": 2.62, "Ca–Ir": 3.02}, "neighbours": {"Ca": "6 Ir (2 at 3.02 and 4 at 3.09 Å), 6 Fe (2 at 3.03 and 4 at 3.19 Å) and 4 Ca (2 at 3.13 and 2 at 3.35 Å)", "Fe": "2 Fe at 2.59 Å, 4 Ir at 2.62 Å and 6 Ca (2 at 3.03 and 4 at 3.19 Å) [icosahedron]", "Ir": "4 Fe at 2.62 Å, 2 Ir at 2.78 Å and 6 Ca (2 at 3.02 and 4 at 3.09 Å) [icosahedron]"}, "lowest_mixture_of_other_formulas": [{"formula": "Fe7Ir", "space_group": "Im-3m", "share_of_atoms": 0.381, "formation_energy_eV_per_atom": -0.096, "structure_is_by_analogy": true}, {"formula": "Ca5Ir2", "space_group": "C2/c", "share_of_atoms": 0.333, "formation_energy_eV_per_atom": -0.347, "structure_is_from": "Alexandria"}, {"formula": "CaIr2", "space_group": "P6_3/mmc", "share_of_atoms": 0.286, "formation_energy_eV_per_atom": -0.545, "structure_is_by_analogy": true}], "energy_above_that_mixture_meV_per_atom": 51}, "structure": {"cell": {"a": 5.186, "b": 5.569, "c": 7.213}, "sites": [["Ca", "4e", 0, 0.25, 0.629], ["Fe", "4c", 0.25, 0.25, 0.25], ["Ir", "4a", 0, 0, 0]], "relaxed_in": "r²SCAN", "before_relaxation": {"source": "a calculated one from the Alexandria database", "space_group": "Imma", "cell": {"a": 5.142, "b": 5.518, "c": 7.314}, "sites": [["Ca", "4e", 0, 0.25, 0.6269], ["Fe", "4c", 0.25, 0.25, 0.25], ["Ir", "4a", 0, 0, 0]]}}, "notes_on_the_results": {"notes": ["In its magnetic order, a distortion strains the crystal by up to 0.7%, which is averaged out in the structure that is given."]}, "run_times": {"relaxation_and_ground_state": ["The learned potential PET-OMat, first guess at the structure, which DFT may not use (6 atoms): 16 s on 4 vCPUs (AMD EPYC).", "r²SCAN single point, 3 runs (6 atoms): from 8 s (96 k-points, spin-polarised) to 13 s (8×8×8 k-mesh, spin-polarised, light settings) on 4 vCPUs, summing to 29 s.", "r²SCAN single point, 14 runs (spin-polarised): from 9 s (6 atoms, 8×8×8 k-mesh, light settings) to 58 s (12 atoms, 500 k-points) on 16 vCPUs, summing to 4.8 min.", "r²SCAN relaxation, 4 runs (spin-polarised): from 12 s (6 atoms, 384 k-points, 5 steps) to 40 s (24 atoms, 96 k-points, 6 steps) on 16 vCPUs, summing to 1.9 min.", "r²SCAN single point with band energies (12 atoms, 500 k-points, bands at 298 k-points, spin-polarised): 44 s on 16 vCPUs (AMD EPYC).", "r²SCAN single point with density of states (12 atoms, 100 k-points, 800-point k-mesh for the density of states, spin-polarised): 34 s on 16 vCPUs (AMD EPYC).", "r²SCAN+SOC single point with density of states (12 atoms, 100 k-points, 800-point k-mesh for the density of states): 86 s on 16 vCPUs (AMD EPYC).", "Together these used 2.6 vCPU-hours."]}}